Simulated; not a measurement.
{"formula": "BaRhSi", "space_group": "P4/nmm", "property": "electric field gradients and quadrupole couplings", "method": {"name": "r²SCAN+rVV10", "program": "dft", "known_error": "In our tests on 74 crystals, none a known magnet or with a U, 83 quadrupole couplings lay typically 10% from the measured ones, but small ones can be far off, and in four salts with nearly degenerate d orbitals Fe's Mössbauer splittings were mostly 1.6 to 3 times too large."}, "notes": ["The gradients are for atoms at rest. Vzz is the tensor's principal value of largest size. A coupling is the size of eQVzz/h, for the isotope's tabulated quadrupole moment Q (Stone, IAEA, INDC(NDS)-0833, 2021).", "The gradients are those of the magnetic state, whose order, uneven filling of the orbitals or slight distortion can give a site a gradient or an asymmetry that the structure's symmetry forbids. Where it makes a site's atoms differ, the largest is given. An NQR line leaves out the hyperfine field of that order, which would split it."], "caution": "Some of these results are doubtful; see the notes after them.", "values": {"sites": {"Ba": {"Vzz_1e21_V_per_m2": -8.26, "asymmetry": 0.0, "Vzz_axis": "along c", "isotope": "137Ba", "quadrupole_coupling_size_MHz": 47.1, "highest_NQR_line_MHz": 23.6}, "Rh": {"Vzz_1e21_V_per_m2": 1.54, "asymmetry": 0.0}, "Si": {"Vzz_1e21_V_per_m2": -0.13, "asymmetry": 0.0}}}, "structure": {"origin_choice": 2, "cell": {"a": 4.1, "c": 9.823}, "sites": [["Ba", "2c", 0.25, 0.25, 0.2948], ["Rh", "2a", 0.75, 0.25, 0], ["Si", "2c", 0.25, 0.25, 0.8791]], "relaxed_in": "r²SCAN+rVV10", "starting_structure": "a calculated one from the Open Quantum Materials Database"}, "ground_state": {"method": "r²SCAN+rVV10", "program": "dft", "energy_above_hull_meV_per_atom": 0, "magnetic_order": "antiferromagnetic", "kind_of_order_is_decided_in_this_method": false}, "notes_on_the_results": {"notes": ["At Rh and Si, a coarser mesh of k-points may change the gradient by up to a quarter, or by 0.04 × 10²¹ V/m² where it is small.", "The remaining notes are on the crystal's structure and ground state.", "The magnetic order is undecided, since the lowest states are too close to rank with confidence. Each spin is spread over several atoms or lies between them. The spin density's absolute value adds up to 0.37 μB per formula unit, and the moments within atomic spheres, without their signs, to 0.05. The state that counts as parallel spins has a net moment of 0.36 μB per formula unit. DFT often gives a metal weak moments that the real one lacks, so this one's may not be real."]}, "run_times": {"this_property": ["r²SCAN+rVV10 single point with electric field gradients, 2 runs (12 atoms, spin-polarised): 2.8 min (288 k-points) and 3.4 min (576 k-points) on 4 vCPUs (Intel Xeon).", "r²SCAN+rVV10 single point with electric field gradients, 2 runs (12 atoms, spin-polarised): 2.1 min (288 k-points) and 2.9 min (576 k-points) on 16 vCPUs (Intel Xeon).", "Together these used 1.8 vCPU-hours."]}}